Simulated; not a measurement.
{"formula": "La3WN5", "space_group": "I4/mcm", "property": "electronic permittivity and Born charges", "method": {"name": "HSE06 perturbation theory, with the ions held, on the structure from r²SCAN", "program": "dft", "known_error": "In our tests of HSE06 on 19 crystals without moments, the electronic permittivity was typically 2% from the measured one, and at worst 35% too low."}, "notes": ["Those differ slightly, which adds to the error of any difference between the runs, and can by itself fail a check.", "The indices and the reflectance, at normal incidence, hold well below the gap and above the vibrations, and the polarisability is by Clausius and Mossotti's relation. A single permittivity is a mean over directions, and the single index and the reflectance follow from the mean electronic permittivity. The principal indices are listed lowest first, and the birefringence is their spread.", "Tensors have x along a and y in the plane of a and b, and a Born tensor is that of the atom at its site's listed position, with a row for each direction of the field. An element's sites are numbered in the structure's order.", "The values leave out spin–orbit coupling."], "caution": "Some of these results are doubtful; see the notes after them.", "structure": {"cell": {"a": 6.953, "c": 11.781}, "sites": [["La", "4a", 0, 0, 0.25], ["La", "8h", 0.1793, 0.6793, 0], ["W", "4b", 0, 0.5, 0.25], ["N", "4c", 0, 0, 0], ["N", "16l", 0.1493, 0.6493, 0.3462]], "relaxed_in": "r²SCAN", "starting_structure": "a calculated one from the Open Quantum Materials Database"}, "values": {"electronic_permittivity": 7.7, "refractive_index": 2.78, "principal_refractive_indices": [2.749, 2.749, 2.829], "birefringence": 0.08, "reflectance_below_the_gap": 0.221, "electronic_polarisability_Å3_per_formula_unit": 23.5, "electronic_permittivity_tensor": [[7.56, 0, 0], [0, 7.56, 0], [0, 0, 8.0]], "born_charges_e": [{"site": "La1", "mean": 3.96, "tensor": [[4.08, 0, 0], [0, 4.08, 0], [0, 0, 3.72]]}, {"site": "La2", "mean": 4.47, "tensor": [[4.38, -0.03, 0], [-0.03, 4.38, 0], [0, 0, 4.63]]}, {"site": "W", "mean": 3.78, "tensor": [[3.33, 0, 0], [0, 3.33, 0], [0, 0, 4.67]]}, {"site": "N1", "mean": -4.25, "tensor": [[-4.42, 0.74, 0], [-0.74, -4.42, 0], [0, 0, -3.91]]}, {"site": "N2", "mean": -3.1, "tensor": [[-2.94, -0.68, -0.95], [-0.68, -2.94, -0.95], [-1.31, -1.31, -3.44]]}]}, "ground_state": {"method": "r²SCAN", "program": "dft", "energy_above_hull_meV_per_atom": 26, "magnetic_order": "none"}, "notes_on_the_results": {"notes": ["The field's k-mesh was a little too coarse. So HSE06's response is corrected by two thirds of the change that r²SCAN shows from that mesh to a converged one, since HSE06's electronic permittivity changed by about that share in our tests. Uncorrected, the mean electronic permittivity is 7.59.", "Where the gap without exact exchange is narrow or closed, as it is here, HSE06's electronic permittivity can be far off.", "The structure's stability wasn't tested in HSE06. In r²SCAN a vibration at Γ is imaginary, at 117i cm⁻¹.", "The remaining notes are on the crystal's structure and ground state.", "The crystal lies 26 meV per atom above another structure of this formula, one from our own calculations in space group P6_3mc.", "At its size, the gap in r²SCAN is typically 20 to 40% too narrow, by our tests, and can be under half the real one."]}, "run_times": {"this_property": ["HSE06 single point (18 atoms, 32 k-points): 20 s on 16 vCPUs (AMD EPYC).", "HSE06 DFPT permittivity and Born charges with their ground state (18 atoms, 32 k-points): 9.3 min on 32 vCPUs (AMD EPYC).", "r²SCAN DFPT permittivity and Born charges with their ground state (18 atoms, 32 k-points): 73 s on 16 vCPUs (AMD EPYC).", "r²SCAN DFPT permittivity and Born charges with their ground state (18 atoms, 75 k-points, further k-points of its own for the field's response): 32 s on 16 vCPUs (AMD EPYC).", "Together these used 5.5 vCPU-hours."]}}